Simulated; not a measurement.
{"formula": "CaNi4Al8", "space_group": "I4/mmm", "property": "electric field gradients and quadrupole couplings", "method": {"name": "r²SCAN", "program": "our DFT code", "known_error": "In our tests on 74 crystals, 83 quadrupole couplings of various elements lay typically 10% from the measured ones, and within 25% four times in five, though small ones can be far off."}, "notes": ["The gradients are for atoms at rest. Vzz is the tensor's principal value of largest size. A coupling is the size of eQVzz/h, for the isotope's tabulated quadrupole moment Q (Stone, IAEA, INDC(NDS)-0833, 2021). A site's number counts its element's sites in the structure's order.", "The gradient at Ni is less sure than the known error says. In our repeats of gradients over 0.3 × 10²¹ V/m² that passed our other checks, our DFT code's and VASP's sizes differed by over a quarter at 17 of 48 sites of Ni and 12 of 44 of Ir, against 4% of all others."], "caution": "Some of these results are doubtful; see the notes after them.", "structure": {"cell": {"a": 8.561, "c": 5.046}, "sites": [["Ca", "2a", 0, 0, 0], ["Ni", "8f", 0.25, 0.25, 0.25], ["Al", "8i", 0.3435, 0, 0], ["Al", "8j", 0.2764, 0.5, 0]], "relaxed_in": "r²SCAN", "starting_structure": "a calculated one from the Alexandria database"}, "values": {"sites": {"Ca": {"Vzz_1e21_V_per_m2": 0.74, "asymmetry": 0.0, "isotope": "43Ca", "quadrupole_coupling_size_MHz": 0.731, "highest_NQR_line_MHz": 0.157}, "Ni": {"Vzz_1e21_V_per_m2": -2.65, "asymmetry": 0.47, "isotope": "61Ni", "quadrupole_coupling_size_MHz": 10.4, "highest_NQR_line_MHz": 5.37}, "Al1": {"Vzz_1e21_V_per_m2": 1.8, "asymmetry": 0.16, "Vzz_axis": "along c", "isotope": "27Al", "quadrupole_coupling_size_MHz": 6.38, "highest_NQR_line_MHz": 1.9}, "Al2": {"Vzz_1e21_V_per_m2": 2.18, "asymmetry": 0.68, "Vzz_axis": "at right angles to c", "isotope": "27Al", "quadrupole_coupling_size_MHz": 7.71, "highest_NQR_line_MHz": 2.15}}}, "ground_state": {"method": "r²SCAN", "program": "our DFT code", "energy_above_hull_meV_per_atom": 28, "magnetic_order": "none"}, "notes_on_the_results": {"notes": ["By Löwdin's projections, Al1's p orbital along the axis of Vzz holds 0.68 electrons, and the two across it 0.82 each on average; Al2's p orbital along the axis of Vzz holds 0.70 electrons, and the two across it 0.85 each on average. These counts move charge from anions to cations, so they compare only between sites with like neighbours, and to about 0.03 electron. In our tests an imbalance of under 0.2 electron followed the gradient poorly.", "At Ca and Ni, a coarser mesh of k-points may change the gradient by up to a quarter, or by 0.04 × 10²¹ V/m² where it is small."]}, "run_times": {"this_property": ["Our DFT code, r²SCAN single point with electric field gradients (13 atoms, 1,215 k-points): 7 s on 16 vCPUs (AMD EPYC).", "Our DFT code, r²SCAN single point with electric field gradients (13 atoms, 500 k-points): 13 s on 4 vCPUs (AMD EPYC).", "Our DFT code, r²SCAN single point (13 atoms, 500 k-points): 18 s on 4 vCPUs (AMD EPYC).", "Together these used 3.9 vCPU-minutes."]}}